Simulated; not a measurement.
{"formula": "ScNi7", "space_group": "P-6m2", "property": "Bader charges", "method": {"name": "r²SCAN, with Bader's analysis of the density", "program": "our DFT code", "known_error": "In our tests on over 100 crystals, our DFT code's and VASP's mean charges of an element differed by 0.01 e in the median, and by about 0.3 e at most, in perchlorates, where our DFT code's match a calculation with all the electrons."}, "notes": ["Sites are numbered by element in the order of the structure's list, and are given only where an element's atoms differ by 0.05 e or more.", "A Bader charge is not an oxidation state: in a salt it's usually smaller, and in an alloy it also counts how the atoms share the space.", "Our own script averages the atoms' charges, and gives any maximum of the density on a bond between two like atoms of a non-metal or metalloid to those atoms.", "Electrons between the atoms, as in an electride, count as an atom's unless the density has a maximum there.", "The remaining notes are on the crystal's structure and ground state.", "r²SCAN can give a metal moments that are too large, or that the real one lacks, and can choose the wrong order."], "values": {"mean_charges_e": {"Sc": 1.47, "Ni": -0.21}, "charges_of_unlike_sites_e": {"Ni1": 0.02, "Ni2": -0.25, "Ni3": -0.25}, "mean_basin_volumes_Å3": {"Sc": 9.1, "Ni": 11.8}}, "structure": {"cell": {"a": 5.084, "c": 4.102}, "sites": [["Sc", "1a", 0, 0, 0], ["Ni", "1d", "1/3", "2/3", 0.5], ["Ni", "3j", 0.4979, 0.5021, 0], ["Ni", "3k", 0.8226, 0.1774, 0.5]], "relaxed_in": "r²SCAN", "starting_structure": "a calculated one from the Alexandria database"}, "ground_state": {"method": "r²SCAN", "program": "our DFT code", "energy_above_hull_meV_per_atom": 106, "magnetic_order": "ferromagnetic"}, "run_times": {"this_property": ["Our DFT code, r²SCAN single point with Bader charges (8 atoms, 1,200 k-points, spin-polarised): 5.2 min on 4 vCPUs (Intel Xeon)."]}}